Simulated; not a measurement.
{"what": "The passage of one Cr atom through monolayer 1H-MoS₂ with a 21.8° tilt boundary of pentagons and heptagons, with S–S bonds.", "series": ["Metals through monolayer 1H-MoS₂ with a 21.8° tilt boundary of pentagons and heptagons, with S–S bonds (the metal changes)", "Cr through openings in monolayer 1H-MoS₂ (the opening changes)"], "method": "Plane-wave PAW DFT in our DFT code, with a smooth cutoff about 480 eV, Gaussian smearing of 0.01 eV, a dipole correction and a search for lower electronic states at each minimum and top. Structures, and every value that names no other method, are from r²SCAN+rVV10 on Γ alone, at its own lattice constant. The values of HSE06+rVV10, rev-vdW-DF2, RPBE are single points at those structures, and not their own minima or saddles. HSE06's rVV10 has our DFT code's own fitted damping. RPBE has no dispersion. Each value under energies includes the change that r²SCAN+rVV10 gave on a Γ-centred 3×3 k-mesh. The periodic cell is neutral, with one guest, and the sheet free-standing, with no substrate, metal film or field. Energies are static, with no zero-point or thermal terms, and with collinear spin and no spin–orbit coupling.", "search": "The learned potential PET-MAD-S 1.6 proposed the structures: it dropped the atom on up to ten spots of each face (or of one, where they're alike) and put it at 16 random places in the sheet, all within 2.6 Å of the defect's middle, and relaxed 8 ways through, of which 1 had its minima relaxed in DFT. The minima and tops given here were then relaxed in r²SCAN+rVV10, with every atom free and the cell fixed, the tops by a climbing elastic band. The atom was also dropped into the widest channel in r²SCAN+rVV10 itself. The path is the lowest over all those hops, which may be joined through copies by symmetry. Hops that looked far lower than the highest weren't climbed. No path was tried on which the atom stays behind in place of one of the sheet's, so a lower route may exist.", "lab_check": "The barriers are unchecked, as we found no measured one for a metal's passage through a known opening. Against related measurements, mostly on supported sheets or bulk crystals, r²SCAN+rVV10 missed two of our marks. Taking a top under the free atom's energy plus 0.3 eV as passable, it gave 4 of 5 reported outcomes (3 of them inferred with DFT's help), but not the only one that was blocked, Au at bilayer silica. For K on graphene it gave a binding 46% (0.46 eV) stronger, and a height just over 7% lower, than those on graphite, against marks of 25% and 7%. It met our marks on 6 bond lengths in graphene's holes (1.2% off on average; 4 are EXAFS fits of N-doped carbon powders) and on adatoms' sites and magnetism (5 of 6 right, but not Co's site).", "known_errors": "The search can miss a lower path or minimum. A second one, with other random starts and twice the effort, moved 5 of 58 random cases' barriers by over 0.1 eV: one down by 0.4 eV (53%), and four up by 8 to 14%. Another learned potential led DFT to a barrier over 0.1 eV lower in 2 of 27 (by 4 to 5%), and to such a deeper minimum in 1 of 28 (by 7% of its binding). Cells about twice as large moved 10 barriers by 0.05 eV on average (1.5% of their mean, but 45% of the smallest), and their binding energies by up to 7%, though the cases that depend most on the k-mesh weren't among them. In 4 cases VASP, on the same structures, differed by up to 0.02 eV in the barrier (at most 8%) and up to 0.13 eV in the binding energy (29% of that one).", "definitions": "A minimum counts if the guest has pulled none of the sheet's atoms from its place and lies within 3.4 Å of the defect's axis, or else only where no other was found. A landing is the lowest such one that an atom dropped from that side relaxed into, which can lie within the sheet, or at which the proposed paths stopped at over 2.1 Å from the middle on that side, if the way from there has the same top. A barrier is the path's top over that landing, so it leaves out the energy to get away again afterwards. The binding energy is the free atom's and the empty sheet's, less that of the deepest minimum that counts, which needn't lie on the path. A height is over the sheet's middle plane, as that lies about the atom. The solid metal is antiferromagnetic bcc Cr.", "empty_sheet": {"cell": "Mo40S80", "unstrained_lattice_constant_A": 3.172, "faces_are_alike": true, "widest_straight_channel_radius_to_the_nuclei_A": 2.02, "cell_moment_muB": {"r²SCAN+rVV10": 0.0, "HSE06+rVV10": 0.0, "rev-vdW-DF2": 0.0, "RPBE": 0.0}, "highest_filled_and_lowest_empty_level_from_the_upper_vacuum_eV": {"r²SCAN+rVV10": [-5.43, -5.31], "HSE06+rVV10": [-5.77, -5.17]}, "about": "The cell holds two opposed boundaries, 10.5 Å apart, and its sides were relaxed before the guest came. The second has the other element's like bonds, and the levels can be its."}, "free_atom_moment_muB": {"r²SCAN+rVV10": 6.0, "HSE06+rVV10": 6.0, "rev-vdW-DF2": 6.0, "RPBE": 6.0}, "outcome": "A trap lies on the path, out of which the atom has to climb about 1.4 eV in r²SCAN+rVV10, more than the barrier from above. In r²SCAN+rVV10 the cell's moment is 2 μB at the upper landing and 0 at the top, so the barrier assumes that the spin changes freely on the way. In r²SCAN+rVV10 the opening holds the atom 3.3 eV more tightly than the perfect sheet does, so getting away costs more than passing.", "energies": {"barrier_from_above_eV": {"r²SCAN+rVV10": 0.21, "HSE06+rVV10": 0.22, "rev-vdW-DF2": 0.15, "RPBE": 0.21}, "binding_energy_eV": {"r²SCAN+rVV10": 4.65, "HSE06+rVV10": 4.45, "rev-vdW-DF2": 5.02, "RPBE": 4.03}, "top_over_the_free_atom_eV": {"r²SCAN+rVV10": -3.23, "HSE06+rVV10": -3.04, "rev-vdW-DF2": -3.54, "RPBE": -2.66}, "top_over_the_deepest_minimum_eV": {"r²SCAN+rVV10": 1.42, "HSE06+rVV10": 1.42, "rev-vdW-DF2": 1.48, "RPBE": 1.37}, "deepest_minimum_over_the_solid_metal_eV": {"r²SCAN+rVV10": -0.9}, "top_over_the_solid_metal_eV": {"r²SCAN+rVV10": 0.52}, "deepest_minimum_over_an_adatom_on_the_perfect_sheet_eV": {"r²SCAN+rVV10": -3.28, "HSE06+rVV10": -3.24, "rev-vdW-DF2": -3.64, "RPBE": -3.2}, "top_over_an_adatom_on_the_perfect_sheet_eV": {"r²SCAN+rVV10": -1.85, "HSE06+rVV10": -1.82, "rev-vdW-DF2": -2.15, "RPBE": -1.83}}, "agreement": {"barrier_from_above": "The 4 functionals span 0.07 eV (33% of r²SCAN+rVV10's value), and agree on the sign.", "binding_energy": "The 4 functionals span 0.99 eV (21% of r²SCAN+rVV10's value), and agree on the sign.", "top_over_the_free_atom": "The 4 functionals span 0.88 eV (27% of r²SCAN+rVV10's value), and agree on the sign."}, "landing_from_above": {"height_A": 1.25, "nearest_neighbours_A": {"S": [2.21, 2.21, 2.42, 2.42], "Mo": [2.77, 2.77, 2.79]}, "guest_hirshfeld_moment_muB": 3.05, "guest_bader_charge_e": 1.05, "sheet_bonds_opened": ["S–S from 2.07 to 2.94 Å"], "largest_move_of_a_sheet_atom_A": 0.52, "cell_moment_muB": {"r²SCAN+rVV10": 2.0, "HSE06+rVV10": 2.0, "rev-vdW-DF2": 2.0, "RPBE": 2.0}, "highest_filled_and_lowest_empty_level_from_the_upper_vacuum_eV": {"r²SCAN+rVV10": [-5.5, -5.43], "HSE06+rVV10": [-5.8, -5.42]}}, "deepest_minimum": {"height_A": 0.0, "nearest_neighbours_A": {"S": [2.24, 2.24, 2.24, 2.24], "Mo": [2.68, 2.68, 2.83, 2.83, 3.1]}, "guest_hirshfeld_moment_muB": 2.41, "guest_bader_charge_e": 1.01, "sheet_bonds_opened": ["S–S from 2.07 to 2.84 Å", "S–S from 2.07 to 2.84 Å"], "largest_move_of_a_sheet_atom_A": 0.39, "cell_moment_muB": {"r²SCAN+rVV10": 0.0, "HSE06+rVV10": 0.0, "rev-vdW-DF2": 0.92, "RPBE": 0.72}, "highest_filled_and_lowest_empty_level_from_the_upper_vacuum_eV": {"r²SCAN+rVV10": [-5.64, -5.53], "HSE06+rVV10": [-6.04, -5.47]}}, "top_of_the_path": {"height_A": 0.8, "nearest_neighbours_A": {"S": [2.21, 2.23, 2.42], "Mo": [2.62, 2.71, 2.77]}, "guest_hirshfeld_moment_muB": 2.77, "guest_bader_charge_e": 1.08, "sheet_bonds_opened": ["S–S from 2.07 to 2.95 Å"], "largest_move_of_a_sheet_atom_A": 0.52, "cell_moment_muB": {"r²SCAN+rVV10": 0.0, "HSE06+rVV10": 0.0, "rev-vdW-DF2": 0.0, "RPBE": 0.0}, "highest_filled_and_lowest_empty_level_from_the_upper_vacuum_eV": {"r²SCAN+rVV10": [-5.56, -5.5], "HSE06+rVV10": [-5.9, -5.49]}, "energy_of_bending_the_sheet_alone_eV": 1.76}, "path": {"about": "From above to below, in r²SCAN+rVV10, without the finer mesh. Energies count from the landing from above, and the images' include the smearing's entropy.", "steps": [{"minimum_eV": 0.0, "height_A": 1.25, "nearest_neighbours_A": {"S": [2.21, 2.21, 2.42, 2.42], "Mo": [2.77, 2.77, 2.79]}}, {"hop": "climbed", "top_eV": 0.05, "images_height_A": [1.25, 1.34, 1.41, 1.42, 1.52], "images_eV": [0.0, 0.01, 0.04, 0.05, -0.01], "images_cell_moment_muB": [2.0, 2.0, 2.0, 0.1, 2.0]}, {"minimum_eV": -0.01, "height_A": 1.52, "nearest_neighbours_A": {"S": [2.21, 2.21, 2.39, 2.39], "Mo": [2.81, 2.9, 2.9]}}, {"hop": "climbed", "top_eV": 0.2, "images_height_A": [1.52, 0.8, 0.19, 0.07, 0.0], "images_eV": [-0.01, 0.2, -0.82, -0.99, -1.23], "images_cell_moment_muB": [2.0, 0.0, 0.0, 0.0, 2.0]}, {"minimum_eV": -1.23, "height_A": 0.0, "nearest_neighbours_A": {"S": [2.24, 2.24, 2.24, 2.24], "Mo": [2.68, 2.68, 2.83, 2.83, 3.1]}}, {"hop": "a copy of another by symmetry", "top_eV": 0.2, "images_height_A": [-0.0, -0.07, -0.19, -0.8, -1.52], "images_eV": [-1.23, -0.99, -0.82, 0.2, -0.01], "images_cell_moment_muB": [2.0, 0.0, 0.0, 0.0, 2.0]}, {"minimum_eV": -0.01, "height_A": -1.52, "nearest_neighbours_A": {"S": [2.21, 2.21, 2.39, 2.39], "Mo": [2.81, 2.9, 2.9]}}, {"hop": "a copy of another by symmetry", "top_eV": 0.05, "images_height_A": [-1.52, -1.42, -1.41, -1.34, -1.25], "images_eV": [-0.01, 0.05, 0.04, 0.01, 0.0], "images_cell_moment_muB": [2.0, 0.1, 2.0, 2.0, 2.0]}, {"minimum_eV": 0.0, "height_A": -1.25, "nearest_neighbours_A": {"S": [2.21, 2.21, 2.42, 2.42], "Mo": [2.77, 2.77, 2.79]}}], "crosses_this_far_from_the_axis_A": 1.2}, "structures": {"about": "Cartesian positions in Å, from r²SCAN+rVV10, of the guest and of 24 of the sheet's atoms about its way.", "cell": [[16.932, 0.0, 0.0], [0.0, 20.971, 0.0], [0.0, 0.0, 17.0]], "empty": ["Mo -0.55 2.23 0.00", "S -1.19 3.98 1.54", "S -1.19 3.98 -1.54", "S -1.87 1.04 1.67", "S -1.87 1.04 -1.67", "S 1.22 1.80 1.53", "S 1.22 1.80 -1.53", "Mo 2.41 3.28 0.00", "Mo -0.55 -2.23 0.00", "S 1.22 -1.80 1.53", "S 1.22 -1.80 -1.53", "S -1.87 -1.04 1.67", "S -1.87 -1.04 -1.67", "S -1.19 -3.98 1.54", "S -1.19 -3.98 -1.54", "S -4.79 0.00 1.56", "S -4.79 0.00 -1.56", "Mo 2.41 -3.28 0.00", "S -4.27 3.06 1.59", "Mo -3.67 1.41 0.00", "Mo 1.90 0.00 0.00", "S 3.68 0.00 1.56", "S 3.68 0.00 -1.56", "Mo -3.67 -1.41 0.00"], "landing_from_above": ["Cr -0.37 0.00 1.43", "Mo -0.62 2.46 0.17", "S -1.20 4.24 1.61", "S -1.21 4.05 -1.52", "S -1.95 1.47 1.94", "S -1.81 1.06 -1.39", "S 1.25 1.79 1.65", "S 1.18 1.77 -1.37", "Mo 2.41 3.30 0.05", "Mo -0.62 -2.46 0.17", "S 1.25 -1.79 1.65", "S 1.18 -1.77 -1.37", "S -1.95 -1.47 1.94", "S -1.81 -1.06 -1.39", "S -1.20 -4.25 1.61", "S -1.21 -4.05 -1.52", "S -4.77 0.00 1.70", "S -4.71 0.00 -1.41", "Mo 2.41 -3.30 0.05", "S -4.32 3.17 1.66", "Mo -3.67 1.45 0.17", "Mo 2.07 0.00 0.08", "S 3.78 0.00 1.66", "S 3.74 0.00 -1.55", "Mo -3.67 -1.45 0.17"], "deepest_minimum": ["Cr -1.17 0.00 0.00", "Mo -0.58 2.61 0.00", "S -1.20 4.30 1.57", "S -1.20 4.30 -1.56", "S -1.78 1.42 1.63", "S -1.78 1.42 -1.63", "S 1.22 1.86 1.50", "S 1.22 1.86 -1.49", "Mo 2.43 3.34 0.00", "Mo -0.58 -2.61 0.00", "S 1.22 -1.86 1.50", "S 1.22 -1.86 -1.50", "S -1.78 -1.42 1.63", "S -1.78 -1.42 -1.63", "S -1.20 -4.30 1.56", "S -1.20 -4.30 -1.57", "S -4.60 0.00 1.56", "S -4.60 0.00 -1.56", "Mo 2.42 -3.34 0.00", "S -4.28 3.14 1.58", "Mo -3.57 1.51 0.00", "Mo 1.92 0.00 0.00", "S 3.68 0.00 1.57", "S 3.68 0.00 -1.57", "Mo -3.57 -1.51 0.00"], "top_of_the_path": ["Cr -0.52 0.08 0.96", "Mo -0.65 2.56 0.14", "S -1.23 4.31 1.61", "S -1.25 4.13 -1.55", "S -1.93 1.50 1.90", "S -1.81 1.16 -1.36", "S 1.17 1.68 1.62", "S 1.16 1.75 -1.39", "Mo 2.37 3.28 0.04", "Mo -0.57 -2.50 0.13", "S 1.29 -1.82 1.58", "S 1.24 -1.84 -1.44", "S -1.84 -1.45 1.90", "S -1.72 -1.04 -1.33", "S -1.17 -4.26 1.60", "S -1.19 -4.09 -1.54", "S -4.70 0.00 1.74", "S -4.64 0.00 -1.42", "Mo 2.45 -3.34 0.03", "S -4.34 3.20 1.67", "Mo -3.67 1.49 0.18", "Mo 2.09 -0.06 0.03", "S 3.78 -0.03 1.63", "S 3.77 -0.02 -1.59", "Mo -3.61 -1.44 0.18"]}, "run_times": ["relaxation with r²SCAN+rVV10 in our DFT code (3 atoms): 6 s on 8 vCPUs (AMD EPYC).", "starting structures, relaxed by the learned potential PET-MAD-S 1.6 (120 atoms): 83 s on 4 vCPUs (AMD EPYC).", "relaxation with r²SCAN+rVV10 in our DFT code (120 atoms): 51 s on 16 vCPUs (AMD EPYC).", "r²SCAN+rVV10 relaxations in our DFT code, with searches for lower electronic states, 8 runs (120 to 121 atoms): 254 to 1,456 s each on 16 vCPUs (AMD EPYC).", "a search for resting places and paths, by the learned potential PET-MAD-S 1.6 (121 atoms): 761 s on 8 vCPUs (Intel Xeon).", "r²SCAN+rVV10 climbing elastic band in our DFT code, with a search for lower electronic states at its top, 2 runs (121 atoms): 3,563 to 5,287 s each on 16 vCPUs (AMD EPYC).", "single points in our DFT code, with searches for lower electronic states, by r²SCAN+rVV10, rev-vdW-DF2, RPBE, 4 runs (1 to 121 atoms): 35 to 1,331 s each on 16 vCPUs (AMD EPYC).", "HSE06+rVV10 single point in our DFT code, started from r²SCAN+rVV10's, with searches for lower electronic states, 5 runs (1 to 121 atoms): 17 to 155 s each on one H200.", "single points in our DFT code, with searches for lower electronic states, by r²SCAN+rVV10 (120 atoms): 402 s on 16 vCPUs (AMD EPYC).", "single points in our DFT code, with searches for lower electronic states, by r²SCAN+rVV10, rev-vdW-DF2, RPBE (120 atoms): 756 s on 32 vCPUs (AMD EPYC).", "r²SCAN+rVV10 relaxation of the solid metal in our DFT code (2 atoms): 10 s on 8 vCPUs (AMD EPYC)."]}